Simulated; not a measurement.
{"material": "amorphous Si₃₆Al₂₇La₂₀Y₁₇ oxide", "family": "silicate, aluminate and oxynitride glasses", "design": {"Al": 27, "Mg": 0, "Sr": 0, "La": 20, "Y": 17, "Sc": 0, "Ta": 0, "Ti": 0, "nitrogen": 0}, "nominal_atomic_percent": {"Si": 13.43, "Al": 10.07, "La": 7.46, "Y": 6.34, "O": 62.69}, "method": "A learned potential (a NEP fitted to r²SCAN) cooled 16 melts of about 402 atoms from 3594 K at 7 K/ps in LAMMPS. Anions were kept from pairing in the melts, and any percentage of N in the name is of the anions. The densities and neighbours are the potential's, at 300 K, over the 16 that stayed amorphous. The mean coordination counts the anions around a cation, which lie within 2.4 Å of Al, 3.2 Å of La, 2.1 Å of Si and 3 Å of Y. The neighbours are counted in the same way. The rest are means over small cells, which the potential quenched faster. r²SCAN in the DFT code relaxed the atoms without spin, in a cell whose volume the potential had set, and HSE06 was run on the result. A gap lies between a cell's highest filled and lowest empty levels at Γ, so tail and defect states count. The formation energy is from the elements' crystals and O₂ and N₂ molecules, with no correction. The quench is many orders of magnitude faster than any real melt's, and the glass has no hydrogen or pores, so a deposited film may be denser or lighter. This composition may crystallise or unmix when it is really melted.", "check_against_measurements": {"summary": "This method's density was compared with 56 measurements on bulk silicate, aluminate and oxynitride glasses, of which 23 were new after the potential's last refit. It was 4% low on average and 11% low at worst, in the only glass with Ta, and a change between two glasses was off by 3.7% (root mean square). Only one glass had Ti, and every one with nitrogen also had Mg, Sr, Sc, Y or La. The number density is the same quantity over the known mean mass, so it has the same errors. No deposited film was compared, and nor was any gap, formation energy or coordination number.", "properties": {"density": {"bar": "met", "least_change_taken_as_resolved": "8%"}, "number density": {"bar": "met", "least_change_taken_as_resolved": "8%"}}}, "density_g_per_cm3": {"mean": 3.903, "standard_error": 0.012}, "atoms_per_nm3": {"mean": 72.273, "standard_error": 0.215}, "mean_coordination": {"mean": 5.142, "standard_error": 0.012}, "formation_energy_ev_per_atom": {"mean": -3.303, "standard_error": 0.006}, "r2scan_gap_ev": {"mean": 4.478, "standard_error": 0.069}, "hse06_gap_ev": {"mean": 5.654, "standard_error": 0.066}, "each_glass_density_g_per_cm3": [3.936, 3.92, 3.924, 3.975, 3.955, 3.879, 3.896, 3.894, 3.954, 3.852, 3.937, 3.883, 3.926, 3.897, 3.855, 3.774], "neighbours": {"Al": {"O": {"number": 4.184, "distance_angstrom": 1.789}}, "La": {"O": {"number": 7.258, "distance_angstrom": 2.585}}, "Si": {"O": {"number": 4.008, "distance_angstrom": 1.635}}, "Y": {"O": {"number": 6.574, "distance_angstrom": 2.369}}}, "small_cells": {"asked": 6, "relaxed": 6, "with_hse06": 6, "whose_relaxation_ended_early": 0, "with_crystalline_order": 0}, "run_times": ["a learned potential's quench at 7 K/ps in LAMMPS, 4 melts to a run, 4 runs (402 atoms): 3,699 to 3,747 s each on 4 vCPUs (AMD EPYC).", "a learned potential's quench of 6 small cells in LAMMPS (83 atoms): 242 s on 4 vCPUs (AMD EPYC).", "r²SCAN relaxation, 6 runs (78 to 83 atoms): 34 to 95 s each on 16 vCPUs (AMD EPYC, Intel Xeon).", "r²SCAN single point, 6 runs (78 to 83 atoms): 6 to 26 s each on 16 vCPUs (AMD EPYC, Intel Xeon).", "HSE06 single point, 6 runs (78 to 83 atoms): 15 to 66 s each on 16 vCPUs (AMD EPYC, Intel Xeon)."]}